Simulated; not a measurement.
{"formula": "YbPtIn", "space_group": "P-62m", "property": "relaxed structure and formation energy", "method": {"name": "r²SCAN", "program": "dft", "known_error": "On alloys and other crystals with few anions or none in our tests, it missed measured formation enthalpies by 0.05 eV per atom and volumes by 1.5% on average."}, "notes": ["A learned potential took the relaxation's first steps, and DFT finished it. No distortion of lower symmetry was looked for, except any that an order of spins or orbitals brings, so the crystal may be unstable against one.", "The values with spin–orbit coupling rest on a further run, with no atom moved. All the others leave it out.", "The hull is built from a list of measured and predicted phases of these elements, in the same method. Most of those were relaxed by a learned potential and then loosely by DFT, which in a few left the potential's cell as it was.", "In our tests the cohesive energies of 22 transition metals missed by 0.4 eV per atom on average, and a compound carries its elements' errors in proportion.", "The states at the Fermi level are averaged over about 0.1 eV.", "A label such as Pt1 counts that element's sites, in the structure's order.", "The formation energy is relative to fcc Yb, fcc Pt and tetragonal In.", "r²SCAN binds trivalent Yb too weakly, by about 0.6 eV for each Yb atom beyond its usual error, and divalent YbCl₂ by 0.4, in our tests against measurement. It also puts Yb's filled 4f levels too high, which narrows the gap of a compound of divalent Yb or closes it."], "caution": "Some of these results are doubtful; see the notes after them.", "structure": {"cell": {"a": 7.514, "c": 3.981}, "sites": [["Yb", "3f", 0.4061, 0, 0], ["Pt", "1a", 0, 0, 0], ["Pt", "2d", "1/3", "2/3", 0.5], ["In", "3g", 0.7412, 0, 0.5]], "relaxed_in": "r²SCAN", "before_relaxation": {"source": "a calculated one from the Materials Project", "space_group": "P-62m", "cell": {"a": 7.59, "c": 4.018}, "sites": [["Yb", "3f", 0.4034, 0, 0], ["Pt", "1a", 0, 0, 0], ["Pt", "2d", "1/3", "2/3", 0.5], ["In", "3g", 0.7396, 0, 0.5]]}}, "values": {"formation_energy_eV_per_atom": -1.033, "energy_above_hull_meV_per_atom": 0, "cohesive_energy_eV_per_atom": 4.4, "band_gap_eV": 0.0, "states_at_fermi_level_per_eV_per_atom": 0.88, "unenhanced_sommerfeld_coefficient_mJ_per_K2_per_mol_of_atoms": 2.07, "density_g_per_cm3": 12.36, "volume_Å3_per_atom": 21.63, "magnetic_order": "none", "formation_energy_with_spin_orbit_eV_per_atom": -1.032, "band_gap_with_spin_orbit_eV": 0.0, "states_at_fermi_level_with_spin_orbit_per_eV_per_atom": 1.66, "dimensions_of_bonding": 3, "is_polar": false, "nearest_neighbours_Å": {"Pt–In": 2.78, "Yb–Pt": 3.03}, "neighbours": {"Yb": "5 Pt (4 at 3.03 and 1 at 3.05 Å) and 6 In (2 at 3.21 and 4 at 3.34 Å)", "Pt1": "6 In at 2.78 Å and 3 Yb at 3.05 Å", "Pt2": "3 In at 2.83 Å and 6 Yb at 3.03 Å", "In": "4 Pt (2 at 2.78 and 2 at 2.83 Å), 6 Yb (2 at 3.21 and 4 at 3.34 Å) and 2 In at 3.37 Å"}, "shortest_distances_of_other_pairs_Å": {"Yb–Yb": 3.95, "Pt–Pt": 3.98}, "lowest_mixture_of_other_formulas": [{"formula": "Yb2Pt2In", "space_group": "C2/c", "share_of_atoms": 0.556, "formation_energy_eV_per_atom": -1.083, "structure_is_by_analogy": true}, {"formula": "YbPtIn2", "space_group": "Cmcm", "share_of_atoms": 0.444, "formation_energy_eV_per_atom": -0.843, "structure_is_from": "the Materials Project"}], "energy_above_that_mixture_meV_per_atom": -57}, "measured": ["The measured magnetic order is antiferromagnetic, by magnetic susceptibility and magnetisation, at low temperature (Trovarelli et al., Physical Review B, 2000).", "The measured Néel temperature is about 3.4 K, by specific heat and resistivity, on a single crystal (Morosan et al., arXiv:cond-mat/0506425, 2005).", "The measured effective moment of the f ion is 4.3 μB, from the inverse magnetic susceptibility, on a single crystal (quoted by Pooley, thesis, 2010).", "A real order can be non-collinear, or repeat over a longer distance than any of the few arrangements that are calculated."], "notes_on_the_results": {"notes": ["Another structure of this formula, one built by analogy with a form of CaPtIn, in space group Pnma, lies 2 meV per atom above the crystal, which counts as a tie, and has nearly the same volume.", "The relaxed crystal is itself among the listed phases, one from the Materials Project, and the Materials Project or the COD lists a sample in its space group.", "No lower state came from starting with parallel or opposed spins.", "Spin–orbit coupling's change in the states at the Fermi level is so large that it may come from a sharp peak in the density of states, and is then unreliable."]}, "run_times": {"relaxation_and_ground_state": ["r²SCAN single point, 10 runs (9 atoms): from 16 s (225 k-points, light settings) to 3.7 min (225 k-points, spin-polarised, light settings) on 4 vCPUs (AMD EPYC), summing to 11 min.", "r²SCAN single point, 4 runs (18 atoms, spin-polarised, light settings): from 69 s (5×5×5 k-mesh) to 2.8 min (162 k-points) on 16 vCPUs (AMD EPYC), summing to 8.8 min.", "r²SCAN relaxation, 2 runs (9 atoms): 75 s (250 k-points, 3 steps) and 2.6 min (225 k-points, 7 steps) on 4 vCPUs (AMD EPYC).", "r²SCAN relaxation (9 atoms, 588 k-points, 5 steps): 75 s on 16 vCPUs (AMD EPYC).", "r²SCAN single point with band energies (9 atoms, 270 k-points, bands at 128 k-points): 26 s on 16 vCPUs (AMD EPYC).", "r²SCAN single point with density of states (9 atoms, 128 k-points, 1,024-point k-mesh for the density of states): 37 s on 4 vCPUs (AMD EPYC).", "r²SCAN+SOC single point with density of states (9 atoms, 128 k-points, 1,024-point k-mesh for the density of states): 1.7 min on 16 vCPUs (AMD EPYC).", "Together these used 4.3 vCPU-hours."]}}